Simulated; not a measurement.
{"formula": "C13H13N3O6", "space_group": "P-1", "property": "effective masses", "method": {"name": "r²SCAN+rVV10 without spin–orbit coupling or phonons, as the bare bands' conductivity masses, averaged over each edge's carriers at 300 K", "program": "The DFT code and BoltzTraP2 26.3.1"}, "notes": ["A carrier's mass is the harmonic mean over directions.", "The distance to the next band is the least at one k-point, among the states within 0.1 eV of the edge.", "A density-of-states mass gives the effective density of states at 300 K, and can lie under the conductivity mass where a band isn't parabolic.", "Values are capped at 50 mₑ. A heavier mass is only rough, and the interpolation's noise can make it far too light.", "Coordinates of k are in the reciprocal axes of the conventional cell.", "The remaining notes are on the crystal's structure and ground state.", "In a crystal of molecules, the gap in r²SCAN+rVV10 was typically 35 to 45% narrower than by G₀W₀ in our tests."], "caution": "Some of these results are doubtful; see the notes after them.", "values": {"electron_mass_mₑ": 7.7, "electron_masses_by_direction_mₑ": {"at 10° from b": 3.5, "at 12° from a": 11, "at 5° from the normal to the ab plane": "over 50"}, "electron_density_of_states_mass_mₑ": 6.7, "effective_density_of_conduction_states_at_300_K_per_cm3": 4.4e+20, "conduction_bottom_at": "zone-boundary point k = (0, 0.5, −0.5)", "distance_to_the_next_conduction_band_eV": 0.06, "hole_mass_mₑ": 26, "hole_masses_by_direction_mₑ": {"at 20° from [1−10]": 12, "at 19° from [110]": 33, "normal to the ab plane": "over 50"}, "hole_density_of_states_mass_mₑ": 14, "effective_density_of_valence_states_at_300_K_per_cm3": 1.4e+21, "valence_top_at": "near k = (0.39, −0.21, 0.17)", "distance_to_the_next_valence_band_eV": 0.02}, "structure": {"cell": {"a": 8.414, "b": 8.625, "c": 10.284, "alpha": 113.36, "beta": 110.14, "gamma": 91.18}, "sites": [["C", "2i", 0.0068, 0.411, 0.1144], ["C", "2i", 0.0161, 0.7539, 0.57], ["C", "2i", 0.051, 0.4644, 0.7867], ["C", "2i", 0.0884, 0.7542, 0.9679], ["C", "2i", 0.1198, 0.1991, 0.5433], ["C", "2i", 0.2037, 0.4979, 0.7686], ["C", "2i", 0.2315, 0.7992, 0.9448], ["C", "2i", 0.269, 0.3482, 0.6737], ["C", "2i", 0.2883, 0.6702, 0.8488], ["C", "2i", 0.3654, 0.4011, 0.5929], ["C", "2i", 0.3857, 0.2798, 0.7843], ["C", "2i", 0.4222, 0.7842, 0.3623], ["C", "2i", 0.4797, 0.1479, 0.7064], ["H", "2i", 0.0257, 0.6633, 0.2771], ["H", "2i", 0.0396, 0.2896, 0.3664], ["H", "2i", 0.0616, 0.1434, 0.5989], ["H", "2i", 0.0799, 0.6542, 0.5152], ["H", "2i", 0.1145, 0.8676, 0.6534], ["H", "2i", 0.1237, 0.4407, 0.1004], ["H", "2i", 0.1775, 0.0986, 0.4803], ["H", "2i", 0.3005, 0.9304, 1.0037], ["H", "2i", 0.3059, 0.2232, 0.8241], ["H", "2i", 0.3888, 0.0324, 0.6141], ["H", "2i", 0.4302, 0.8946, 0.2153], ["H", "2i", 0.431, 0.6279, 0.4726], ["H", "2i", 0.4793, 0.3872, 0.8843], ["O", "2i", 0.0831, 0.158, 0.8932], ["O", "2i", 0.133, 0.0272, 0.1572], ["O", "2i", 0.2849, 0.8224, 0.3681], ["O", "2i", 0.3199, 0.5035, 0.5385], ["O", "2i", 0.4386, 0.3591, 0.1489], ["O", "2i", 0.4638, 0.8657, 0.8343], ["N", "2i", 0.042, 0.8843, 0.0853], ["N", "2i", 0.4493, 0.729, 0.8427], ["N", "2i", 0.5032, 0.3246, 0.5755]], "relaxed_in": "r²SCAN+rVV10", "starting_structure": "a measured one from the Crystallography Open Database"}, "ground_state": {"method": "r²SCAN+rVV10", "program": "dft", "energy_above_hull_meV_per_atom": 383, "magnetic_order": "none"}, "notes_on_the_results": {"notes": ["Electrons, whose edge lies at the zone-boundary point k = (0, 0.5, −0.5): 3.51 mₑ at 10° from b, 11.0 at 12° from a and 63 at 5° from the normal to the ab plane, with a harmonic mean of 7.67. Their density-of-states mass, with all bands and valleys, is 6.72 mₑ. At the edge's own wavevector, the next band lies 0.22 eV higher. Among the states within 0.1 eV of the edge, that vertical distance falls to about 0.06 eV.", "Holes, whose edge lies at a point near k = (0.39, −0.21, 0.17): 11.9 mₑ at 20° from [1−10], 32.9 at 19° from [110] and 340 normal to the ab plane, with a harmonic mean of 25.6. Their density-of-states mass, with all bands and valleys, is 14.3 mₑ. At the edge's own wavevector, the next band lies 0.07 eV lower. Among the states within 0.1 eV of the edge, that vertical distance falls to about 0.02 eV.", "HSE06 puts the valence top at zone-boundary point k = (0.5, 0, 0), so the holes' masses may differ from these.", "The remaining notes are on the crystal's structure and ground state.", "Its volume ends 7% smaller than in the measured structure from which it began. The calculation leaves out thermal and zero-point expansion."], "on_the_method": {"known_error": "We have no test on crystals of molecules or on bands as narrow as its electrons' and holes', whose masses depend strongly on the functional, and whose real carriers often hop as small polarons."}}, "run_times": {"this_property": ["r²SCAN+rVV10 single point with band energies, 5 runs (70 atoms, 3×3×3 k-mesh): from 9 s (bands at 1 k-point) to 2.2 min (bands at 320 k-points) on 16 vCPUs, summing to 5.1 min.", "BoltzTraP2, band interpolation and Boltzmann transport (70 atoms, 8 bands, 312 irreducible k-points): 3 s on 4 vCPUs (AMD EPYC).", "Together these used 82 vCPU-minutes."]}}